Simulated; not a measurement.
{"formula": "Pt6Cu5Ge", "space_group": "Cmmm", "property": "optical response and colour of a metal", "method": {"name": "r²SCAN", "program": "dft", "known_error": "In our tests on 21 metals, its reflectance near 633 nm missed the measured one by 4 percentage points in the median, but by 19 to 28 in copper, TiN and AuAl₂, and in an earlier test by 38 in VN."}, "notes": ["The spectrum is that of independent particles, without local fields or spin–orbit coupling. The free electrons' damping isn't calculated, but taken as 0.1 eV. The transitions between bands are smeared by 0.1 eV, and their lifetimes, which would smooth peaks and dips, are left out.", "A reflectance is a flat surface's at normal incidence, and the colour is that of its mirror reflection in daylight. They and ε are means over polarisations. The film is free-standing and has that mean ε, and the sunlight is AM1.5G. The sphere is far smaller than the wavelength, and a value for a range is a mean over photon energy.", "r²SCAN puts the filled d bands of Cu too high, so any transitions from them begin too low, in a true metal by some tenths of an eV.", "The lowest plasmon is taken as the first energy at which ε₁ rises through zero with an ε₂ under 2, or under 5 if that zero is sharp."], "structure": {"cell": {"a": 3.977, "b": 11.919, "c": 6.9}, "sites": [["Pt", "4k", 0, 0, 0.2615], ["Pt", "8n", 0, 0.3345, 0.2484], ["Cu", "2b", 0.5, 0, 0], ["Cu", "4i", 0, 0.165, 0], ["Cu", "4j", 0, 0.1755, 0.5], ["Ge", "2c", 0.5, 0, 0.5]], "relaxed_in": "r²SCAN", "starting_structure": "a calculated one from the Alexandria database"}, "values": {"unscreened_plasma_energy_of_free_electrons_eV": 5.97, "least_unscreened_plasma_energy_over_polarisations_eV": 5.37, "polarisation_of_plasmon_and_onset": "along c", "lowest_plasmon_eV": null, "interband_onset_eV": null, "reflectance_percent": {"450 nm": 56, "550 nm": 56, "633 nm": 59, "650 nm": 59}, "permittivity_at_633_nm": {"ε1": -3.9, "ε2": 20}, "interband_ε2": {"0.5 eV": 47, "0.75 eV": 36, "1 eV": 26, "1.25 eV": 22, "1.5 eV": 20, "2 eV": 19, "3 eV": 13, "5 eV": 6.1}, "plasmonic_quality_−ε1/ε2_at_633_nm": 0.2, "colour_CIELAB": {"L*": 80, "a*": 2, "b*": 0, "C*": 2}, "sunlight_absorbed_by_an_opaque_piece_percent": 35, "daylight_through_a_10_nm_film_percent": 24, "width_of_hyperbolic_range_eV": 0.0, "absorption_of_a_small_sphere_in_water_um2_per_um3": {"400 to 700 nm": 16, "700 to 1350 nm": 5.2}, "mean_interband_ε2_from_800_to_2500_nm": 29}, "ground_state": {"method": "r²SCAN", "program": "dft", "energy_above_hull_meV_per_atom": 0, "magnetic_order": "none"}, "notes_on_the_results": {"notes": ["The free electrons' plasma energy is 5.97 eV (5.7 along a, 5.4 along b and 6.7 along c). The plasmon is given for light polarised along c, where the crystal conducts best. That polarisation's ε₁ first rises through zero at 5.02 eV, but with an ε₂ of 5.5 that is too damped to count as a plasmon. That polarisation has no plasmon up to 24 eV.", "For light polarised along c, the ε₂ of the transitions between bands is already over 1 at 0.3 eV, the lowest energy that is looked at, so no onset is given.", "At 633 nm, depending on the polarisation, it reflects 56% along a, 57% along b and 62% along c, a contrast of 6 points.", "The absorption of a small sphere of it in water has no strong, clear peak between 0.5 and 5 eV, but rises to 69 μm² per μm³ by 5 eV. The sphere's plasmon needs ε₁ near −3.5 and a small ε₂.", "From 5.02 eV to 5.73 eV, ε₁ is negative for one polarisation and positive for another, and that is the widest of several such stretches. But to count as hyperbolic it has to be larger in size than ε₂ in both, and no such range is 0.05 eV wide. Within that stretch it comes nearest at 5.21 eV, where ε is −0.39 + 6.0i along a, −0.30 + 6.2i along b and 0.35 + 5.5i along c."]}, "run_times": {"this_property": ["r²SCAN single point with independent-particle optics (12 atoms, 384 k-points, 193 bands, k·p interpolation between the k-points): 5.8 min on 4 vCPUs (AMD EPYC)."]}}